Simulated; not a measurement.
{"formula": "GaAs", "space_group": "F-43m", "property": "point defect", "of": {"defect": "interstitial Li"}, "method": {"name": "DD-RSH-CAM supercell at one k-point, with the atoms relaxed from where r²SCAN left them after a search in PBEsol, and corrected for its size, with r²SCAN's changes of energy in a larger supercell of 128 atoms", "program": "VASP 6.6.1, with our DFT code for the band gap and the permittivities, and pydefect 0.10.1 for the correction", "known_error": "This sort of defect wasn't checked systematically, but donors' levels deeper than 0.1 eV were 0.4 eV from measured ones on average, and anion vacancies' 0.2 eV; those tests had no larger supercell and no relaxation in the hybrid. This method failed a later check on impurities of many sorts, though it would have passed without the cases in Ge. It missed 6 of 24 measured levels, and we allowed at most a fifth. With each missed one put at a band edge, it was off by 19% of the gap on average, and a guess of mid-gap by 28%. That leaves out 82 more, which it hadn't settled or hadn't been run for. Of the 17 in hosts other than Ge it missed 3, and was off by 14%, against that guess's 25%."}, "notes": ["Charges from +1 to −1 were calculated, in a supercell of 54 atoms whose images lie 12.0 Å apart. There, at one mean-value k-point, away from Γ, VASP relaxed eight defect structures with PBEsol, and then, with r²SCAN, the best at each charge that the defect held. A relaxation stops, often at its first step in the second functional, once it is predicted to gain under 4 meV more in the first or 8 meV in the second, and that gain is counted. One that runs out of steps may have up to 50 meV left. The size correction (after Kumagai and Oba) uses a static permittivity of 13.6.", "Only its likeliest places were calculated, so a lower one may have been missed. Only the nearest neighbours are listed, so longer bonds may be left out.", "A shallow level's depth isn't the hybrid's own, since the model takes its mass and permittivity from the study in r²SCAN."], "values": {"host_band_gap_eV": 1.53, "stable_charges": [1, 0], "transition_levels": [{"charges": "+1/0", "above_valence_band_eV": 1.53, "below_conduction_band_eV": 0.0, "kind": "shallow donor"}]}, "structure": {"cell": {"a": 5.666}, "sites": [["Ga", "4a", 0, 0, 0], ["As", "4c", 0.25, 0.25, 0.25]], "relaxed_in": "r²SCAN", "starting_structure": "a measured one from the Crystallography Open Database"}, "ground_state": {"method": "r²SCAN", "program": "our DFT code", "energy_above_hull_meV_per_atom": 0, "magnetic_order": "none"}, "notes_on_the_results": {"notes": ["VASP then relaxed the perfect cell and three of the defect's structures in DD-RSH-CAM, on the same lattice. The perfect cell's atoms hardly moved. The valence-band top is the perfect cell's highest level, moved by r²SCAN's step from its k-point to the true top, and the gap of 1.5 eV is DD-RSH-CAM's by our DFT code. DD-RSH-CAM's share of exact exchange falls from 100% at short range to 9% at long range, which is the inverse of the crystal's electronic permittivity, and is half way between at 0.4 Å.", "With r²SCAN, VASP also relaxed the states that are stable or nearly so in a larger supercell, of 128 atoms whose images lie 16.0 Å apart, and corrected them likewise. That changed their energies by −0.01 eV at +1. DD-RSH-CAM wasn't run in that cell, and its energies at those charges are given the same changes.", "As the Fermi level rises through the gap, the defect's charge goes from +1 to 0. (+1/0) is shallow: no deeper state of its electron was found, and a hydrogen-like model with a calculated band mass of 0.072 free-electron masses binds it by under 0.01 eV. No negative state was found to be stable in the gap.", "Counting from the valence-band top, the study from r²SCAN's energies, in HSE06's gap of 1.4 eV, has (+1/0) shallow, under 0.01 eV from the conduction-band bottom by a hydrogen-like model.", "At a charge of +1, it has 4 As at 2.45 to 2.52 Å and 6 Ga at 2.84 to 2.93 Å.", "In DD-RSH-CAM some of the charge is in a band at a charge of −1, so that state is left out.", "The defect's own relaxation in DD-RSH-CAM gained 0.01 eV at +1 and 0.01 eV at 0.", "The functionals r²SCAN, HSE06 and DD-RSH-CAM agree that this defect can turn positive (a donor level), and that it is stable at a charge of +1 and 0. A level counts here however deep it is, and needn't dope the crystal. The one level that can be compared is (+1/0): r²SCAN, HSE06 and DD-RSH-CAM make it shallow by the same hydrogen-like model, and differ by under 1% of the gap. These results aren't independent: each hybrid starts from r²SCAN's structures and spins and tries no other charge, and r²SCAN takes HSE06's band edges.", "Across a series of dopants between the atoms in this crystal, r²SCAN, HSE06 and DD-RSH-CAM mostly agree on the trend of the levels that all three give as values. Among 16 dopants, 66 pairs of those levels have the same charges and lie at least 5% of the gap apart in some functional, and all three put 65 of these pairs in the same order. That leaves out any level that one of them doesn't settle, on which they may agree less. On whether a dopant can turn positive, negative, both or neither anywhere in the gap, they agree for 18 of the 18 whose stable charges all three give.", "The remaining notes are on the crystal's structure and ground state.", "At its size, the gap in r²SCAN is typically 20 to 40% too narrow, by our tests, and can be under half the real one."]}, "run_times": {"this_property": ["Our DFT code, r²SCAN DFPT permittivity and Born charges with their ground state (2 atoms, 8×8×8 k-mesh, further k-points of its own for the field's response): 8 s on 4 vCPUs (Intel Xeon).", "Our DFT code, RPA@r²SCAN dielectric matrix at one q-point with its ground state (2 atoms, 2×2×2 k-mesh, 408 empty bands, 150 eV screening cutoff): 3 s on 4 vCPUs (Intel Xeon).", "Our DFT code, DD-RSH-CAM single point (2 atoms, 7×7×7 k-mesh): 7 s on 16 vCPUs (Intel Xeon).", "Our DFT code, DD-RSH-CAM's screened stand-in single point with band energies (2 atoms, 7×7×7 k-mesh, bands at 1 k-point): 9 s on 16 vCPUs (Intel Xeon).", "Our DFT code, r²SCAN single point (2 atoms, 6×6×6 k-mesh): 3 s on 4 vCPUs (AMD EPYC).", "Our DFT code, HSE06 single point with band energies (2 atoms, 7×7×7 k-mesh, bands at 1 k-point): 8 s on 16 vCPUs (AMD EPYC).", "Our DFT code, r²SCAN single point with band energies (2 atoms, 7×7×7 k-mesh, bands at 4 k-points): 4 s on 4 vCPUs (AMD EPYC).", "Our DFT code, r²SCAN DFPT Γ-point phonons, permittivity and Born charges with their ground state (2 atoms, 8×8×8 k-mesh, further k-points of its own for the field's response): 16 s on 4 vCPUs (Intel Xeon).", "pydefect, finite-size charge corrections, 13 runs: 2 to 4 s each on 4 vCPUs, summing to 36 s.", "Its runs, timed or not, include those on the perfect crystal, and the semilocal search for the defect's structures."]}}